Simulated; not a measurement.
{"formula": "K3Cu2NiF9", "space_group": "C2", "property": "relaxed structure and formation energy", "method": {"name": "r²SCAN+U (U = 3 eV on Cu and 2.4 eV on Ni)", "program": "dft", "known_error": "On oxides, oxysalts and halides of mono- and divalent Cu in our tests, each left out of the fit of its elements' energies, it missed measured formation enthalpies by 0.02 eV per atom on average. Its competing phases and elements may have used any of our builds. Put on one zero, their energies agreed within 0.13 meV per atom in nine of ten, but about one magnetic run in fifty ended in another state."}, "notes": ["A learned potential took the relaxation's first steps, and DFT finished it. No distortion of lower symmetry was looked for, except any that an order of spins or orbitals brings, so the crystal may be unstable against one.", "The hull is built from a list of measured and predicted phases of these elements, in the same method. Most of those were relaxed by a learned potential and then loosely by DFT, which in a few left the potential's cell as it was.", "The energies of the metals with a U, and of O₂, F₂ and Cl₂, each have a shift that is fitted to measured formation enthalpies.", "In our tests on fluorides of Cr and Co, the method favoured the metal's higher valence by about 0.2 eV per metal atom, which bears on the energy above the hull.", "A label such as K1 counts that element's sites, in the structure's order.", "The formation energy is relative to bcc K, Cu's fitted energy, Ni's fitted energy and F₂'s fitted energy.", "Our list of phases has no other structure of this formula, so none was compared.", "Its gap is called direct or indirect in the zone of the magnetic cell, which is twice as large as the crystal's primitive cell and folds its bands.", "In our tests on five chlorides and bromides, the gap in r²SCAN with a U was up to 1.5 eV too narrow. We have tested no fluoride, whose gap may be several eV too narrow.", "r²SCAN+U can choose the wrong magnetic order, or give one to a crystal that really has none.", "Where Cu is beyond divalent, the gap and the moments can be false: r²SCAN with a U gave both to LaCuO₃, whose films are paramagnetic metals (Wang et al., arXiv:2504.07369, 2025).", "With a U, an order of the d orbitals can distort a crystal far more than it really does."], "caution": "Some of these results are doubtful; see the notes after them.", "values": {"formation_energy_eV_per_atom": -2.493, "energy_above_hull_meV_per_atom": 10, "band_gap_eV": 2.35, "gap_is_direct": false, "least_direct_gap_eV": 2.46, "density_g_per_cm3": 4.01, "volume_Å3_per_atom": 13.1, "magnetic_order": "antiferromagnetic", "kind_of_order_is_decided_in_this_method": true, "net_moment_μB_per_formula_unit": 0.0, "dimensions_of_bonding": 3, "is_polar": true, "nearest_neighbours_Å": {"Cu–F": 1.88, "Ni–F": 1.96, "K–F": 2.72}, "neighbours": {"K1 and K2": "12 F at 2.72 to 2.99 Å [KF₁₂ cuboctahedron]", "Cu": "6 F at 1.88 to 2.22 Å [CuF₆ octahedron, uneven bonds]", "Ni": "6 F (2 at 1.96, 2 at 2.00 and 2 at 2.05 Å) [NiF₆ octahedron]", "F1": "2 Cu at 1.99 Å (174° apart) and 4 K (1 at 2.80, 2 at 2.88 and 1 at 2.95 Å)", "F2, F3 and F4": "1 Ni at 1.96 to 2.05 Å, 1 Cu at 1.92 to 2.15 Å (Ni–F–Cu 176 to 177°) and 4 K at 2.75 to 2.94 Å", "F5": "2 Cu at 1.88 and 2.22 Å (174° apart) and 4 K at 2.72 to 2.99 Å"}, "shortest_distances_of_other_pairs_Å": {"K–Cu": 3.44, "K–Ni": 3.47, "Cu–Cu": 3.96, "Cu–Ni": 3.97, "K–K": 3.97}, "lowest_mixture_of_other_formulas": [{"formula": "KCuF3", "space_group": "I4/mcm", "share_of_atoms": 0.667, "formation_energy_eV_per_atom": -2.417, "structure_is_from": "the Materials Project"}, {"formula": "KNiF3", "space_group": "Pm-3m", "share_of_atoms": 0.333, "formation_energy_eV_per_atom": -2.675, "structure_is_from": "the Materials Project"}], "energy_above_that_mixture_meV_per_atom": 10}, "structure": {"cell": {"a": 9.786, "b": 5.747, "c": 6.987, "beta": 90.95}, "sites": [["K", "2a", 0, 0, 0], ["K", "4c", 0.1674, 0.5155, 0.6661], ["Cu", "4c", 0.1647, 0.5045, 0.169], ["Ni", "2b", 0, 0.0216, 0.5], ["F", "2a", 0, 0.4864, 0], ["F", "4c", 0.0786, 0.7826, 0.3344], ["F", "4c", 0.0847, 0.2765, 0.3346], ["F", "4c", 0.1696, 0.0204, 0.6647], ["F", "4c", 0.243, 0.7218, 0.0013]], "relaxed_in": "r²SCAN+U (U = 3 eV on Cu and 2.4 eV on Ni)", "before_relaxation": {"source": "a calculated one from the Alexandria database", "space_group": "P-3m1", "cell": {"a": 5.762, "c": 7.056}, "sites": [["K", "1a", 0, 0, 0], ["K", "2d", "1/3", "2/3", 0.3366], ["Cu", "2d", "1/3", "2/3", 0.8357], ["Ni", "1b", 0, 0, 0.5], ["F", "3e", 0.5, 0, 0], ["F", "6i", 0.1658, 0.8342, 0.6672]]}}, "notes_on_the_results": {"notes": ["The crystal's relaxation began in space group P-3m1 with 15 atoms in the primitive cell, and didn't keep that symmetry.", "Through its 6 F, Cu shares corners with 3 Cu (Cu–F–Cu 174°) and 3 Ni. Through its 6 F, Ni shares corners with 6 Cu. That count leaves out K.", "In rougher runs, whose k-points may differ, another magnetic order lies only 2.5 meV per Cu or Ni atom above the one that is given, and has a gap in r²SCAN+U that is about 0.3 eV narrower.", "Occupations of the d shells' natural orbitals, out of 1 for each spin, with U = 3 eV on Cu and 2.4 eV on Ni: Cu, majority 1.00 × 3, 0.99 × 2 and minority 1.00 × 3, 0.99, 0.21; Ni, majority 1.00 × 3, 0.99 × 2 and minority 1.00 × 3, 0.11, 0.10.", "The electrons with a U may settle in several states, and this is the lowest that a search found in this cell. The orbitals with a U have less symmetry than the starting structure, and the atoms were free to follow."]}, "run_times": {"relaxation_and_ground_state": ["The learned potential PET-OMat, first guess at the structure, which DFT may not use (15 atoms): 6 s on 4 vCPUs (AMD EPYC).", "r²SCAN+U single point, 16 runs: from 12 s (15 atoms, 48 k-points, light settings) to 87 s (15 atoms, 4×4×4 k-mesh, spin-polarised) on 4 vCPUs (Intel Xeon), summing to 9.6 min.", "r²SCAN+U single point, 10 runs (spin-polarised): from 10 s (30 atoms, 24 k-points, light settings) to 59 s (30 atoms, 96 k-points) on 16 vCPUs, summing to 4.3 min.", "r²SCAN+U search for the lowest filling of the orbitals, 3 runs (spin-polarised, light settings): from 38 s to 7.0 min (both of those: 15 atoms, 18 k-points) on 4 vCPUs (Intel Xeon), summing to 8.3 min.", "r²SCAN+U relaxation, 4 runs (spin-polarised, 7 steps): from 19 s (15 atoms, 48 k-points) to 43 s (15 atoms, 4×4×4 k-mesh) on 16 vCPUs (Intel Xeon), summing to 1.9 min.", "r²SCAN+U single point with band energies, 2 runs (30 atoms, 96 k-points, spin-polarised): 70 s (bands at 40 k-points) and 72 s (bands at 51 k-points) on 16 vCPUs (Intel Xeon).", "Together these used 3.5 vCPU-hours."]}}